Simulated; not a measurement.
{"material": "amorphous SiO₂/largely crystalline HfO₂ with an oxide layer of 75% Pm and 25% W", "family": "dipole layers between amorphous silica and largely crystalline hafnia", "design": {"dopant": "W", "codopant": "Pm", "share": 75}, "added_cations_1e14_per_cm2": {"Pm": 5.44, "W": 1.81}, "method": "Learned potentials made this structure. NEP89 quenched the two films, and PET-MAD relaxed them, and then, with every mass set to 25 u, melted the middle of the stack at 5000 K, held it at 3200 K for 4.5 ps, cooled it to 1400 K in 9 ps and then to 100 K, and relaxed it. r²SCAN in our DFT code at 500 eV (PAW, Γ point, dipole correction) then relaxed it for up to 12 steps, towards 0.12 eV/Å. Atoms tagged 0 stayed where the potentials put them, and those tagged 2 moved as one body. The undoped stacks' and crystalline oxides' values were calculated beforehand in our DFT code, with the same PAW files. A threshold shift is the vacuum step of a blank, which is the same stack with a layer of HfO₂, less this stack's. The learned potential is poor for open 4f shells, so it melted La in place of Pm, and only the DFT relaxation tells the two apart. There Pm is trivalent, with its 4f electrons held in the core, so their levels are left out of the gap.", "check_against_measurements": "This method missed its check: for six elements, differences between mean shifts were 0.32 V off, where 0.25 was allowed and predicting no change gives 0.44. That supports a large change's direction, and not its size. The other quantities are unchecked. No measured shift was compared for Pm. No measured shift was compared for W.", "limits": "There is no silicon channel, gate metal or fixed charge, and the layer was put at the interface by hand. The potentials have no explicit long-range electrostatics. PET-MAD's energies favour large dipoles more than r²SCAN's do, so it probably exaggerates differences between layers. The slab's free faces can set its gap. The melt's height is fixed by an assumed volume for each oxide, which the added thickness mostly repeats.", "note": "This is one small glass. Its step scatters from glass to glass by 0.6 to 1.2 V, depending on the layer, so only the mean of many is a prediction. A state's shares are as our DFT code divides it among the atoms, and another division would give other shares.", "caution": "Some of these results are doubtful; see the notes after them.", "zero_of_the_shifts": "The blank only adds HfO₂ to HfO₂, which should shift nothing, yet its vacuum step lies 0.26 ± 0.05 V from that of the stack with no layer, for an unknown cause. So the zero of these shifts is unsure by about that much, and those from the blank were mostly more negative than the measured ones.", "threshold_shift_of_all_cells_V": {"mean": -0.418, "standard_error": 0.075, "cells": 128, "mean_from_the_stack_with_no_layer": -0.153}, "r2SCAN": {"vacuum_step_hafnia_less_silica_eV": -1.087, "slab_gap_eV": 2.663, "highest_filled_state_shares": {"O": 0.96, "Si": 0.0, "Hf": 0.04, "Pm": 0.0, "W": 0.0}, "lowest_empty_state_shares": {"O": 0.37, "Si": 0.0, "Hf": 0.04, "Pm": 0.01, "W": 0.57}, "threshold_shift_V": -0.531, "largest_force_left_eV_per_angstrom": 0.099, "dopants": {"Pm": {"effective_coordination_number": 5.35, "oxygen_bond_angstrom": 2.387, "share_of_its_oxygens_on_Si": 0.29, "share_of_its_oxygens_on_Hf": 0.68}, "W": {"effective_coordination_number": 4.84, "oxygen_bond_angstrom": 1.843, "share_of_its_oxygens_on_Si": 0.1, "share_of_its_oxygens_on_Hf": 0.7}}, "Si_O_Si_bridges": 43, "oxygens_on_one_Si": 10, "O_O_bonds": 0}, "structure_from_the_learned_potentials": {"cell_angstrom": [10.5, 10.5, 30.0], "elements": "O O O O Si O Si O O O O O Si O O Si Si Si O Si Si O O O Si O Si O O Si O O O Si O O O O O Si Si O O Si O O O O O Si Si O O O O O O Si Si O Si O O O Si Si O O Si O O Si O O Hf Hf O O O O O O O O O Hf Hf O Hf O Hf Hf Hf Hf O O Hf O Hf O O O O O O O O Hf Hf O Hf Hf Hf O O O Hf O O O O O O Hf O Hf O O O O O O Hf Hf O O O Hf O O O O Hf Hf Pm W O O Pm O O O O O O O O Pm Pm O Pm O W Pm O O O", "tags": "10110000110111101011100100001110110111110001000101110100000011100101001011211212112221121211122221221211121222221122222121121111121221211112221211111111111111111111111", "positions_angstrom": [[5.07, 5.784, 10.312], [8.443, 6.073, 7.902], [7.704, 9.616, 13.631], [9.62, 2.102, 12.481], [9.724, 2.888, 8.384], [2.887, 0.908, 8.088], [4.263, 3.494, 7.056], [10.034, 6.24, 5.892], [0.925, 8.94, 10.132], [10.287, 9.411, 12.508], [4.219, 4.968, 6.389], [1.009, 5.709, 12.491], [3.738, 1.728, 9.242], [9.14, 6.497, 10.535], [4.1, 1.882, 13.07], [7.697, 0.242, 5.913], [3.994, 2.941, 11.889], [8.454, 5.959, 6.269], [0.863, 0.868, 11.004], [4.345, 1.444, 14.604], [3.601, 8.626, 11.945], [3.634, 6.554, 8.251], [2.22, 6.694, 6.086], [3.044, 4.164, 12.336], [1.938, 1.7, 7.002], [7.77, 4.581, 5.679], [6.352, 8.117, 6.173], [4.83, 7.526, 6.029], [7.423, 4.633, 9.929], [5.79, 0.051, 10.789], [6.828, 9.62, 10.008], [3.028, 2.708, 6.3], [8.934, 8.874, 9.098], [8.791, 5.44, 9.383], [8.655, 2.882, 7.196], [9.42, 2.022, 9.745], [5.534, 0.317, 14.465], [0.932, 3.436, 14.832], [5.484, 3.539, 11.557], [10.373, 2.152, 11.077], [7.491, 9.409, 8.556], [9.236, 10.458, 5.47], [0.541, 7.594, 7.987], [0.892, 9.842, 11.452], [6.641, 9.567, 5.441], [3.904, 3.24, 8.648], [10.012, 4.357, 9.018], [5.074, 0.867, 9.583], [6.643, 8.289, 7.756], [3.63, 6.328, 9.834], [6.251, 4.926, 11.033], [3.233, 2.102, 10.726], [7.672, 0.173, 7.548], [2.364, 5.382, 10.158], [0.144, 10.117, 7.755], [0.609, 8.67, 5.586], [5.844, 3.1, 6.885], [0.024, 8.908, 8.835], [0.727, 7.261, 6.387], [7.322, 1.73, 5.361], [1.746, 4.697, 11.48], [10.214, 1.884, 20.866], [3.374, 7.692, 10.682], [1.306, 0.767, 5.83], [0.179, 10.134, 6.124], [6.887, 0.476, 13.482], [0.671, 2.4, 7.802], [2.313, 9.581, 12.252], [3.73, 6.478, 6.653], [7.495, 7.1, 5.627], [6.543, 0.9, 11.934], [7.357, 3.101, 6.268], [10.082, 5.467, 21.037], [8.582, 3.008, 16.232], [7.404, 7.092, 24.211], [3.638, 3.787, 20.368], [2.014, 2.964, 19.355], [8.552, 1.842, 24.638], [4.562, 3.433, 18.654], [8.878, 3.594, 22.826], [8.436, 7.036, 17.653], [3.152, 8.239, 20.277], [3.301, 5.339, 24.636], [0.904, 3.59, 22.633], [0.865, 8.842, 24.591], [0.043, 10.488, 20.08], [0.553, 5.313, 14.385], [8.553, 8.84, 24.639], [7.944, 3.802, 17.924], [6.152, 3.594, 22.626], [6.432, 6.367, 20.492], [7.314, 9.036, 19.032], [1.622, 7.158, 20.701], [7.404, 3.592, 24.212], [3.307, 8.846, 24.635], [6.111, 8.844, 24.58], [4.743, 8.844, 23.105], [7.182, 2.038, 18.372], [9.995, 8.843, 23.116], [3.306, 1.843, 24.635], [7.829, 7.107, 15.17], [3.623, 3.592, 22.818], [10.135, 0.946, 15.36], [2.492, 8.444, 15.687], [5.925, 7.323, 18.859], [3.628, 7.093, 22.826], [4.115, 0.888, 17.9], [4.743, 1.844, 23.105], [7.407, 0.091, 24.212], [0.862, 1.844, 24.593], [9.995, 1.844, 23.118], [2.157, 3.591, 24.216], [9.626, 2.637, 14.387], [7.541, 5.058, 19.609], [8.876, 7.096, 22.82], [6.106, 5.343, 24.583], [2.157, 7.092, 24.216], [6.154, 7.091, 22.624], [0.906, 7.095, 22.632], [6.763, 5.021, 16.829], [3.626, 0.095, 22.819], [2.111, 5.147, 20.666], [5.357, 6.373, 14.959], [2.161, 0.092, 24.217], [0.068, 8.732, 20.987], [9.413, 6.3, 19.351], [4.799, 5.345, 20.98], [4.542, 2.041, 20.93], [8.907, 10.243, 18.912], [0.859, 5.347, 24.584], [0.028, 5.976, 16.37], [8.549, 5.345, 24.635], [4.74, 5.342, 23.107], [5.418, 1.528, 19.204], [6.111, 1.845, 24.579], [8.086, 7.621, 20.29], [4.354, 7.446, 16.843], [0.484, 3.696, 20.38], [5.828, 10.107, 19.656], [8.879, 0.092, 22.826], [0.905, 0.092, 22.636], [6.154, 0.092, 22.626], [6.37, 7.022, 16.768], [9.991, 5.346, 23.111], [8.162, 0.515, 16.427], [3.643, 7.137, 15.106], [3.772, 7.8, 13.351], [0.677, 7.055, 18.96], [8.585, 7.603, 12.456], [6.828, 5.622, 12.384], [2.594, 5.73, 15.12], [10.264, 7.396, 14.287], [4.843, 9.574, 11.66], [9.153, 4.654, 14.079], [1.429, 10.463, 18.775], [2.965, 0.877, 15.251], [6.876, 9.068, 17.066], [6.681, 4.32, 14.475], [2.877, 2.595, 17.042], [9.81, 4.259, 18.739], [1.05, 9.906, 14.592], [0.807, 3.465, 11.081], [9.45, 7.367, 15.996], [3.311, 9.205, 18.284], [7.585, 1.781, 14.221], [4.79, 2.769, 15.45], [9.932, 9.032, 16.391]]}, "structure_after_r2SCAN": {"cell_angstrom": [10.5, 10.5, 30.0], "elements": "O O O O Si O Si O O O O O Si O O Si Si Si O Si Si O O O Si O Si O O Si O O O Si O O O O O Si Si O O Si O O O O O Si Si O O O O O O Si Si O Si O O O Si Si O O Si O O Si O O Hf Hf O O O O O O O O O Hf Hf O Hf O Hf Hf Hf Hf O O Hf O Hf O O O O O O O O Hf Hf O Hf Hf Hf O O O Hf O O O O O O Hf O Hf O O O O O O Hf Hf O O O Hf O O O O Hf Hf Pm W O O Pm O O O O O O O O Pm Pm O Pm O W Pm O O O", "tags": "10110000110111101011100100001110110111110001000101110100000011100101001011211212112221121211122221221211121222221122222121121111121221211112221211111111111111111111111", "positions_angstrom": [[5.006, 5.701, 10.304], [8.443, 6.073, 7.902], [7.498, 9.374, 13.483], [9.499, 2.021, 12.456], [9.724, 2.888, 8.384], [2.887, 0.908, 8.088], [4.263, 3.494, 7.056], [10.034, 6.24, 5.892], [0.914, 8.893, 10.136], [10.198, 9.24, 12.513], [4.219, 4.968, 6.389], [0.873, 5.511, 12.458], [3.754, 1.72, 9.222], [9.078, 6.491, 10.532], [4.062, 1.862, 13.07], [7.697, 0.242, 5.913], [3.978, 2.899, 11.884], [8.454, 5.959, 6.269], [0.772, 0.765, 11.061], [4.141, 1.197, 14.539], [3.524, 8.569, 11.918], [3.634, 6.554, 8.251], [2.22, 6.694, 6.086], [3.017, 4.129, 12.268], [1.938, 1.7, 7.002], [7.77, 4.581, 5.679], [6.352, 8.117, 6.173], [4.83, 7.526, 6.029], [7.392, 4.6, 9.892], [5.74, 0.02, 10.747], [6.8, 9.589, 9.999], [3.028, 2.708, 6.3], [8.933, 8.881, 9.092], [8.772, 5.432, 9.381], [8.655, 2.882, 7.196], [9.389, 1.988, 9.714], [5.325, 0.08, 14.352], [0.818, 3.151, 14.868], [5.493, 3.515, 11.626], [10.299, 2.061, 11.079], [7.491, 9.409, 8.556], [9.236, 10.458, 5.47], [0.541, 7.594, 7.987], [0.802, 9.736, 11.484], [6.641, 9.567, 5.441], [3.904, 3.24, 8.648], [10.012, 4.357, 9.018], [5.111, 0.884, 9.524], [6.643, 8.289, 7.756], [3.566, 6.259, 9.82], [6.226, 4.888, 10.998], [3.248, 2.046, 10.712], [7.672, 0.173, 7.548], [2.291, 5.308, 10.106], [0.144, 10.117, 7.755], [0.609, 8.67, 5.586], [5.844, 3.1, 6.885], [0.024, 8.908, 8.835], [0.727, 7.261, 6.387], [7.322, 1.73, 5.361], [1.684, 4.593, 11.423], [9.958, 1.387, 20.706], [3.289, 7.6, 10.685], [1.306, 0.767, 5.83], [0.179, 10.134, 6.124], [6.726, 0.27, 13.47], [0.671, 2.4, 7.802], [2.208, 9.453, 12.31], [3.73, 6.478, 6.653], [7.495, 7.1, 5.627], [6.448, 0.828, 11.944], [7.357, 3.101, 6.268], [9.78, 4.952, 20.901], [8.613, 2.51, 16.333], [7.101, 6.56, 24.04], [3.337, 3.28, 20.202], [1.706, 2.518, 19.118], [8.249, 1.311, 24.468], [4.269, 2.99, 18.486], [8.575, 3.062, 22.655], [8.266, 6.66, 17.522], [2.952, 7.686, 20.129], [2.999, 4.807, 24.466], [0.601, 3.058, 22.463], [0.562, 8.31, 24.421], [-0.171, 9.972, 20.0], [0.424, 5.01, 14.333], [8.25, 8.309, 24.469], [7.646, 3.358, 17.793], [5.85, 3.063, 22.456], [6.074, 5.939, 20.293], [7.043, 8.631, 18.89], [1.382, 6.646, 20.55], [7.102, 3.061, 24.042], [3.005, 8.314, 24.465], [5.809, 8.312, 24.41], [4.441, 8.313, 22.935], [6.864, 1.554, 18.136], [9.693, 8.311, 22.946], [3.004, 1.311, 24.464], [7.699, 6.775, 15.024], [3.32, 3.061, 22.648], [10.064, 0.578, 15.283], [2.266, 8.082, 15.621], [5.694, 6.894, 18.622], [3.325, 6.561, 22.655], [3.718, 0.43, 17.736], [4.44, 1.313, 22.935], [7.104, -0.441, 24.042], [0.56, 1.312, 24.423], [9.692, 1.312, 22.947], [1.854, 3.059, 24.045], [9.505, 2.294, 14.435], [7.206, 4.631, 19.453], [8.574, 6.564, 22.65], [5.804, 4.812, 24.412], [1.854, 6.561, 24.046], [5.851, 6.559, 22.454], [0.603, 6.564, 22.462], [6.678, 4.637, 16.574], [3.324, -0.437, 22.648], [1.812, 4.636, 20.539], [5.173, 5.99, 14.835], [1.859, -0.44, 24.047], [-0.245, 8.175, 20.823], [9.111, 5.87, 19.285], [4.506, 4.826, 20.799], [4.238, 1.525, 20.728], [8.663, 9.828, 18.816], [0.557, 4.815, 24.414], [-0.044, 5.714, 16.267], [8.247, 4.813, 24.465], [4.438, 4.81, 22.937], [5.079, 1.077, 18.959], [5.808, 1.314, 24.409], [7.735, 7.197, 20.172], [4.274, 7.308, 16.627], [0.184, 3.206, 20.195], [5.454, 9.63, 19.393], [8.577, -0.439, 22.656], [0.603, -0.44, 22.466], [5.852, -0.44, 22.456], [6.232, 6.663, 16.579], [9.688, 4.814, 22.941], [8.175, 0.153, 16.499], [3.507, 6.898, 14.954], [3.771, 7.718, 13.296], [0.405, 6.517, 18.846], [8.479, 7.497, 12.477], [6.831, 5.603, 12.329], [2.46, 5.482, 14.928], [10.084, 7.098, 14.192], [4.691, 9.568, 11.524], [8.991, 4.317, 14.143], [1.197, 9.847, 18.709], [2.706, 0.577, 15.016], [6.804, 8.711, 16.913], [6.655, 4.199, 14.243], [2.608, 2.209, 16.855], [9.483, 3.847, 18.628], [0.927, 9.552, 14.542], [0.798, 3.32, 11.039], [9.309, 7.051, 15.929], [3.14, 8.776, 18.209], [7.467, 1.499, 14.28], [4.49, 2.42, 15.544], [9.8, 8.715, 16.313]]}, "notes_on_the_results": {"known_limit": "Where our DFT code holds a lanthanide's 4f shell in the core, it uses pslibrary's PAW files with an added f projector. That projector was set by agreement with VASP, so a repeat in VASP isn't wholly independent. "}, "run_times": ["melt and quench of 2 cells with the learned potential PET-MAD, 64 runs (167 atoms): 3,200 to 5,192 s each on 4 vCPUs (AMD EPYC, Intel Xeon).", "r²SCAN relaxation in our DFT code, 128 runs (167 atoms): 168 to 844 s each on 16 vCPUs (AMD EPYC, Intel Xeon).", "HSE06 single point in our DFT code, 4 runs (167 atoms): 476 to 1,114 s each on 16 vCPUs (AMD EPYC, Intel Xeon)."]}